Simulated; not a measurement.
{"formula": "EuMoON2", "space_group": "P1", "property": "Mössbauer parameters", "of": {"nucleus": "151Eu"}, "method": {"name": "r²SCAN", "program": "dft", "known_error": "In our tests its isomer shifts missed 26 measured ones by 1.3 mm/s on average, of a range of 14."}, "notes": ["The parameters are for atoms at rest. Velocities are for the γ ray of 21.54 keV. The coupling is eQVzz, for the ground level's tabulated quadrupole moment Q of +903 mb (Stone, IAEA, INDC(NDS)-0833, 2021). A site's number counts its element's sites in the structure's order.", "The isomer shift is against EuF₃, from the density at the nucleus by a straight line that is fitted to the measured shifts of 26 sites. It spreads the shifts of Eu(II) about half as widely again as they are measured. For Eu(III) it has held only in oxides and a fluoride. Beside Cl and Br, r²SCAN left that ion partly divalent, and its shift 4 mm/s too low. We haven't compared this nucleus's calculated couplings with measured ones.", "Spin–orbit coupling is left out, which can move the gradients at and beside Eu. In our tests it moved some heavy elements' by next to nothing, and Bi's in Bi₂Se₃ by over half.", "The gradients are those of the magnetic state, whose order, uneven filling of the orbitals or slight distortion can give a site a gradient or an asymmetry that the structure's symmetry forbids.", "In a metal, Eu that is really trivalent or of intermediate valence can come out too nearly divalent, with a shift that is several mm/s too low.", "The remaining notes are on the crystal's structure and ground state.", "r²SCAN puts Eu's filled 4f levels too high, which narrows the gap of a compound of divalent Eu or closes it, and its volume can be 5% too small.", "r²SCAN can choose the wrong magnetic order in a metal."], "caution": "The crystal's structure or ground state is in some doubt; see the notes after the results.", "values": {"sites": {"Eu1": {"isomer_shift_mm_per_s": -8.1, "quadrupole_coupling_mm_per_s": null}, "Eu2": {"isomer_shift_mm_per_s": -8.5, "quadrupole_coupling_mm_per_s": null}, "Eu3": {"isomer_shift_mm_per_s": -8.0, "quadrupole_coupling_mm_per_s": null}, "Eu4": {"isomer_shift_mm_per_s": -8.0, "quadrupole_coupling_mm_per_s": null}}, "mean_isomer_shift_mm_per_s": -8.1}, "structure": {"cell": {"a": 5.584, "b": 5.607, "c": 9.704, "alpha": 73.79, "beta": 73.92, "gamma": 60.57}, "sites": [["Eu", "1a", 0, 0, 0], ["Eu", "1a", 0.2624, 0.2259, 0.257], ["Eu", "1a", 0.4945, 0.5103, 0.5065], ["Eu", "1a", 0.7488, 0.7642, 0.735], ["Mo", "1a", 0.1054, 0.1531, 0.6325], ["Mo", "1a", 0.3638, 0.3853, 0.8728], ["Mo", "1a", 0.6483, 0.6189, 0.1145], ["Mo", "1a", 0.9011, 0.8449, 0.3612], ["O", "1a", 0.0356, 0.9098, 0.5312], ["O", "1a", 0.513, -0.0675, 0.5248], ["O", "1a", 0.5398, 0.3785, 0.0432], ["O", "1a", 0.7364, 0.2491, 0.308], ["N", "1a", 0.0314, 0.4171, 0.0296], ["N", "1a", 0.2382, 0.2817, 0.7411], ["N", "1a", 0.2419, 0.7563, 0.2473], ["N", "1a", 0.26, 0.7397, 0.7915], ["N", "1a", 0.5323, 0.9161, 0.9804], ["N", "1a", 0.7393, 0.7817, 0.2405], ["N", "1a", 0.7555, 0.2419, 0.7533], ["N", "1a", 1.0132, 0.4573, 0.484]], "relaxed_in": "r²SCAN", "starting_structure": "a calculated one from the Open Quantum Materials Database"}, "ground_state": {"method": "r²SCAN", "program": "dft", "energy_above_hull_meV_per_atom": 0, "magnetic_order": "ferromagnetic", "kind_of_order_is_decided_in_this_method": false}, "notes_on_the_results": {"notes": ["At Eu1 the calculation gives a quadrupole coupling eQVzz of −13.49 mm/s, from Vzz = −10.7 at 26° to its shortest bond (to O) and η = 0.74, with Vzz in 10²¹ V/m².", "At Eu2 the calculation gives a quadrupole coupling eQVzz of −8.80 mm/s, from Vzz = −7.00 at 30° to its shortest bond (to O) and η = 0.22, with Vzz in 10²¹ V/m².", "At Eu3 the calculation gives a quadrupole coupling eQVzz of −17.00 mm/s, from Vzz = −13.5 at 19° to its shortest bond (to O) and η = 0.59, with Vzz in 10²¹ V/m².", "At Eu4 the calculation gives a quadrupole coupling eQVzz of −14.90 mm/s, from Vzz = −11.9 at 27° to its shortest bond (to O) and η = 0.85, with Vzz in 10²¹ V/m².", "No quadrupole coupling is given as a value, since the f shell isn't half full, and this calculation can't be relied on for which of its orbitals are filled.", "No hyperfine field is given, since in our tests at Eu and Gd its contact part was 3 to 8 times the whole measured field.", "The remaining notes are on the crystal's structure and ground state.", "The crystal's relaxation moved far from the starting structure.", "The magnetic order is undecided, since the lowest states are too close to rank with confidence."]}, "run_times": {"this_property": ["r²SCAN single point with electric field gradients, 2 runs (20 atoms, spin-polarised): 14 min (405 k-points) and 19 min (792 k-points) on 16 vCPUs (Intel Xeon)."]}}